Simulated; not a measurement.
{"formula": "AuRhF6", "space_group": "R-3", "property": "refractive index and optical absorption", "method": {"name": "r²SCAN by independent particles, moved to HSE06's gap, without excitons, local fields, phonons or spin–orbit coupling", "program": "dft", "known_error": "We have no test on magnets, and in our tests on 54 other crystals with direct gaps over 1.2 eV, it missed the refractive index measured below the gap by 3% on average."}, "notes": ["Spin–orbit coupling, which is left out, may change the gap and this spectrum.", "The onsets share the error of HSE06's gap. In our one test on a magnet of a 4d or 5d metal HSE06's gap was about 2 eV wider than the measured one, and in 44 magnetic insulators of 3d metals it missed by 0.7 eV on average.", "Coordinates of k are in the reciprocal axes of the conventional cell.", "The remaining notes are on the crystal's structure and ground state.", "The magnetic orders were compared without spin–orbit coupling, which is strong on Rh, and can change which is lowest.", "r²SCAN can choose the wrong magnetic order, or give one to a crystal that really has none."], "caution": "Some of these results are doubtful; see the notes after them.", "structure": {"cell": {"a": 5.013, "c": 14.342}, "sites": [["Au", "3a", 0, 0, 0], ["Rh", "3b", 0, 0, 0.5], ["F", "18f", 0.0126, 0.3225, 0.4212]], "relaxed_in": "r²SCAN", "starting_structure": "a calculated one, made by putting other elements into a structure from the Materials Project or the Crystallography Open Database and relaxing it with the learned potential PET-OMat"}, "values": {"refractive_index_at_long_wavelengths": 3.06, "electronic_permittivity": 9.34, "refractive_index_at_589_nm": 1.24, "refractive_index_at_589_nm_by_polarisation": {"across c": 1.36, "along c": 1.05}, "birefringence_at_long_wavelengths": 0.355, "birefringence_at_589_nm": 0.309, "abbe_number": null, "onset_of_direct_absorption_at_1_per_μm_eV": 1.48, "onset_above_band_gap_eV": 0.0, "onset_of_direct_absorption_at_10_per_μm_eV": 1.51, "direct_absorption_at_589_nm_per_μm": 66, "efficiency_of_an_ideal_solar_cell_0.5_μm_thick_by_direct_absorption_percent": 30.1}, "ground_state": {"method": "r²SCAN", "program": "dft", "energy_above_hull_meV_per_atom": 51, "magnetic_order": "ferromagnetic"}, "notes_on_the_results": {"notes": ["Every transition is moved up by 0.96 eV, which makes the least direct gap 1.48 eV, as in HSE06. That is also its band gap.", "The transition across r²SCAN's least direct gap, at the zone-boundary point k = (0.5, 0, 0.5), is weak: its Kane energy 2|p|²/m is 0.38 eV, as a mean over polarisations (0.28 across c and 0.59 along c). The first transition at that point whose mean Kane energy is 1 eV or more lies 2.92 eV higher. But absorption is strong just above that gap, so the transition across the least direct gap doesn't describe the edge.", "Up to 8 eV, the mean ε₂, smoothed, has peaks of 34 at 1.7 eV, 3.7 at 4.7 eV, 2.6 at 6.0 eV and 3.5 at 7.2 eV.", "Light of 589 nm lies above the direct gap, so the index there is the real part of a complex one, which we haven't tested and which can change fast with the wavelength. The mean index doesn't rise from 656 nm to 486, where it is 2.08 and 0.22, so it has no Abbe number.", "Sunlight (AM1.5G) offers 29.8 mA/cm² above the band gap of 1.48 eV, of which a film 500 nm thick on a mirror, with no reflection at its front, absorbs 27.8. With only the radiative loss of a perfect absorber with that gap, a film's efficiency would be 30.1%. That is as uncertain as the absorption near the edge.", "The shift exceeds the gap that it corrects, so the strength of the absorption near the edge is uncertain. Where that absorption is strong, the index is uncertain too, even at long wavelengths. In a magnet one shift for all transitions is crude, and those within an ion's own shell, which colour many such crystals, are missing. If p, d or f levels of Au form a band edge, spin–orbit coupling mixes them, which can brighten a weak or forbidden transition, though not one that parity forbids.", "The remaining notes are on the crystal's structure and ground state.", "Without a U, the gap in r²SCAN of a compound with moments on an open d shell can be several times too narrow."]}, "run_times": {"this_property": ["HSE06 single point with band energies (8 atoms, 4×4×4 k-mesh, bands at 5 k-points, spin-polarised): 20 s on 16 vCPUs (AMD EPYC).", "r²SCAN single point with independent-particle optics, 2 runs (8 atoms, 8×8×8 k-mesh, spin-polarised): 52 s (1 k-point for the optics, 16 empty bands) and 13 min (29 empty bands) on 4 vCPUs (AMD EPYC).", "Together these used 63 vCPU-minutes."]}}